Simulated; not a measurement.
{"material": "amorphous Al₀.₆Zr₀.₄O₁.₀₃N₀.₄₄ on GaN", "family": "amorphous insulators on GaN and silicon carbide", "design": {"channel": "GaN", "host": "Al", "guest": "Zr", "share": 0.4, "nitrogen": 0.3}, "what": "one cell of amorphous Al₀.₆Zr₀.₄O₁.₀₃N₀.₄₄", "formula": "Al29Zr19N21O50", "method": "Quenched from the melt with the learned potential PET-MAD, which also gave the vibrations, and relaxed with its cell in r²SCAN (our DFT code). The gap with vibrations is from one snapshot, so its difference from the gap at rest is noisy. A gap is at Γ. It passes over one filled level for every 20 anions, and up to as many empty ones that are spread over fewer than ten atoms. The optical permittivity is from r²SCAN in VASP.", "check_against_measurements": {"summary": "Barriers for holes were compared with 18 photoemission values from three groups, mostly of simple oxides on GaN. A change of insulator within one group's values was 0.63 eV off, against 1.03 eV for predicting no change, but among the metal oxides alone it was hardly better than predicting no change. Barriers for electrons failed the same check (1.6 eV off, no better than no change), and oxynitrides, the interface's own dipole and the other properties are unchecked.", "properties": {"barrier for holes": {"bar": "missed, with an error in a change of 0.63 eV, where 0.5 was allowed and predicting no change gives 1.03", "least_change_taken_as_resolved": "0.65 eV"}}, "failed": {"barrier for electrons": "an error in a change of 1.63 eV, against a bar of 0.50 and 1.60 for predicting no change"}}, "known_limit": "Against 12 measured cases on GaN and SiC, ten of this method's conduction edges were within about 0.8 eV, as often high as low. MgO's was about 3 eV too low, and that of an oxide of Al and Ti 1.5 eV too high. So a change in the barrier for electrons between insulators was no better than predicting none.", "caveats": ["By our own rule, a cell is partly crystallised if its cations' strongest Bragg peak is over half a perfect crystal's. Glassy ones have 0.15 to 0.4 of it, and some lie between.", "The hybrid's gaps of these glasses can miss those of real films by about 2 eV either way. Silica's is 9.9 eV against a measured 8.9 (Afanas'ev and Stesmans, 2000), and MgO's barriers on GaN are 2.3 eV for holes and 0.1 for electrons, against a measured 1.2 and 2.8 (Supardan and colleagues, 2019)."], "quench_ps": 13.8, "partly_crystallised": false, "density_g_cm3": 3.976, "optical_permittivity_zz": 4.082, "gap_ev": {"r2scan": 3.346, "hse06": 4.234, "dielectric_dependent_pbe0": 4.945, "dielectric_dependent_pbe0_with_vibrations": 4.872}, "cations": {"Al": {"anions_around": 4.241, "median_bond_angstrom": 1.836}, "Zr": {"anions_around": 6.0, "median_bond_angstrom": 2.143}}, "largest_force_left_ev_angstrom": 0.045, "structure_from_learned_potential": {"lattice_angstrom": [[11.476, 0.0, 0.0], [0.0, 11.476, 0.0], [0.0, 0.0, 11.476]], "sites_fractional": [["N", 0.4216, 0.8058, 0.1419], ["O", 0.4733, 0.0934, 0.7369], ["N", 0.7698, 0.9109, 0.4572], ["O", 0.2016, 0.7422, 0.1825], ["N", 0.29, 0.9089, 0.7434], ["O", 0.4155, 0.1113, 0.1437], ["O", 0.0748, 0.1995, 0.2137], ["Zr", 0.8631, 0.9214, 0.8205], ["Zr", 0.7514, 0.4863, 0.0889], ["O", 0.9637, 0.3891, 0.4961], ["O", 0.6454, 0.0798, 0.5722], ["N", 0.466, 0.4475, 0.7327], ["O", 0.581, 0.2553, 0.2723], ["N", 0.3488, 0.5767, 0.0121], ["Al", 0.3237, 0.7965, 0.2687], ["O", 0.3612, 0.3181, 0.133], ["Al", 0.6561, 0.921, 0.5842], ["Al", 0.3362, 0.7788, 0.822], ["Zr", 0.991, 0.1356, 0.6886], ["Zr", 0.221, 0.0234, 0.4233], ["N", 0.8173, 0.9173, 0.9903], ["Zr", 0.2931, 0.4772, 0.6622], ["Zr", 0.4901, 0.5656, 0.8675], ["Al", 0.7575, 0.5107, 0.837], ["Zr", 0.6239, 0.3032, 0.9489], ["Zr", 0.0491, 0.3602, 0.1414], ["Al", 0.2912, 0.266, 0.4902], ["O", 0.7118, 0.3162, 0.105], ["O", 0.159, 0.6074, 0.4127], ["Al", 0.3127, 0.5652, 0.4019], ["Al", 0.0633, 0.8136, 0.1708], ["Al", 0.6197, 0.7714, 0.7719], ["O", 0.9666, 0.2277, 0.0182], ["O", 0.3334, 0.0671, 0.5407], ["Zr", 0.7962, 0.654, 0.6267], ["Zr", 0.7911, 0.4696, 0.4052], ["Al", 0.6651, 0.8987, 0.3303], ["O", 0.691, 0.3464, 0.4786], ["O", 0.267, 0.3975, 0.8283], ["N", 0.2857, 0.6294, 0.7739], ["Zr", 0.6615, 0.1033, 0.7554], ["N", 0.0009, 0.2942, 0.7539], ["Al", 0.8107, 0.7923, 0.0846], ["N", 0.4939, 0.7655, 0.8773], ["O", 0.8546, 0.3218, 0.2868], ["Al", 0.3538, 0.1968, 0.0291], ["O", 0.9223, 0.1422, 0.5256], ["O", 0.3131, 0.9476, 0.2921], ["N", 0.1259, 0.9121, 0.515], ["Zr", 0.9641, 0.0823, 0.1355], ["Al", 0.3979, 0.9845, 0.6533], ["O", 0.6628, 0.7125, 0.0799], ["Al", 0.9684, 0.4176, 0.6578], ["Al", 0.1016, 0.4679, 0.4606], ["N", 0.8195, 0.4813, 0.6823], ["O", 0.4509, 0.258, 0.9296], ["N", 0.6122, 0.4819, 0.97], ["O", 0.492, 0.8861, 0.5701], ["Zr", 0.5791, 0.1967, 0.4483], ["O", 0.0839, 0.5864, 0.8943], ["O", 0.087, 0.7544, 0.6701], ["Al", 0.2284, 0.5117, 0.9208], ["Al", 0.1461, 0.8976, 0.6752], ["O", 0.2539, 0.4201, 0.4723], ["O", 0.1567, 0.1936, 0.4483], ["O", 0.5036, 0.2911, 0.5762], ["O", 0.5527, 0.9961, 0.3113], ["Al", 0.8367, 0.0534, 0.4319], ["Al", 0.9692, 0.6026, 0.9953], ["O", 0.656, 0.1248, 0.9378], ["N", 0.724, 0.5427, 0.2575], ["O", 0.7349, 0.1456, 0.3706], ["O", 0.284, 0.2841, 0.6421], ["O", 0.0772, 0.401, 0.3121], ["Zr", 0.068, 0.7344, 0.4873], ["O", 0.6582, 0.5668, 0.5085], ["Al", 0.1228, 0.6289, 0.7454], ["O", 0.3524, 0.5197, 0.2663], ["Zr", 0.5095, 0.7093, 0.5006], ["O", 0.7996, 0.3684, 0.9014], ["O", 0.3557, 0.7241, 0.3967], ["Zr", 0.9959, 0.2391, 0.3787], ["O", 0.6493, 0.7629, 0.6091], ["O", 0.4085, 0.5674, 0.5323], ["O", 0.8633, 0.7616, 0.7455], ["Zr", 0.1695, 0.9721, 0.927], ["N", 0.051, 0.9802, 0.7829], ["Al", 0.903, 0.2572, 0.8763], ["O", 0.9458, 0.0666, 0.3195], ["N", 0.0971, 0.5168, 0.6322], ["Al", 0.5393, 0.8029, 0.0317], ["N", 0.8947, 0.6688, 0.469], ["Al", 0.3239, 0.4692, 0.1306], ["O", 0.8267, 0.5988, 0.9444], ["O", 0.2476, 0.8087, 0.9504], ["N", 0.6451, 0.6074, 0.7642], ["N", 0.6835, 0.9233, 0.7541], ["O", 0.959, 0.7276, 0.0863], ["O", 0.7798, 0.1013, 0.1479], ["O", 0.5879, 0.7554, 0.3509], ["Al", 0.7056, 0.0222, 0.0383], ["Al", 0.8643, 0.7981, 0.3707], ["Al", 0.3057, 0.7227, 0.0638], ["Al", 0.6704, 0.6888, 0.2379], ["O", 0.1803, 0.437, 0.0615], ["Al", 0.4586, 0.9688, 0.1908], ["O", 0.6262, 0.2863, 0.7658], ["N", 0.8461, 0.1148, 0.7895], ["Zr", 0.4198, 0.2684, 0.7504], ["O", 0.9389, 0.4861, 0.0935], ["O", 0.3903, 0.2201, 0.3811], ["O", 0.013, 0.8123, 0.3203], ["Zr", 0.6169, 0.4328, 0.631], ["Al", 0.4359, 0.2348, 0.2382], ["O", 0.5793, 0.9459, 0.078], ["N", 0.7752, 0.8155, 0.2403], ["Al", 0.7322, 0.2261, 0.2346], ["N", 0.0728, 0.9515, 0.0844], ["O", 0.2464, 0.12, 0.9586]]}, "structure_after_r2scan": {"lattice_angstrom": [[11.412, -0.105, 0.091], [-0.105, 11.538, -0.137], [0.091, -0.137, 11.453]], "sites_fractional": [["N", 0.4213, 0.807, 0.1437], ["O", 0.4715, 0.0947, 0.7402], ["N", 0.7689, 0.9105, 0.456], ["O", 0.1996, 0.743, 0.1838], ["N", 0.2894, 0.9039, 0.7465], ["O", 0.4149, 0.111, 0.1434], ["O", 0.0731, 0.2021, 0.2113], ["Zr", 0.8637, 0.9258, 0.8214], ["Zr", 0.753, 0.4856, 0.0881], ["O", 0.9612, 0.3885, 0.4959], ["O", 0.6474, 0.076, 0.5717], ["N", 0.4694, 0.4489, 0.7256], ["O", 0.5801, 0.2519, 0.2748], ["N", 0.3506, 0.5766, 0.0123], ["Al", 0.3223, 0.7979, 0.2711], ["O", 0.3612, 0.3179, 0.1366], ["Al", 0.6589, 0.9181, 0.5858], ["Al", 0.3365, 0.7759, 0.8231], ["Zr", 0.9947, 0.1344, 0.6859], ["Zr", 0.2213, 0.0242, 0.4282], ["N", 0.8177, 0.9208, 0.992], ["Zr", 0.2947, 0.4767, 0.6592], ["Zr", 0.4935, 0.5649, 0.8664], ["Al", 0.7552, 0.5095, 0.8404], ["Zr", 0.6234, 0.3013, 0.9494], ["Zr", 0.0462, 0.3608, 0.1414], ["Al", 0.2853, 0.2724, 0.4842], ["O", 0.707, 0.3185, 0.1068], ["O", 0.1561, 0.6078, 0.4153], ["Al", 0.31, 0.5696, 0.401], ["Al", 0.0636, 0.8162, 0.1704], ["Al", 0.6222, 0.7724, 0.7729], ["O", 0.9674, 0.2285, 0.0171], ["O", 0.3359, 0.0593, 0.5441], ["Zr", 0.7967, 0.6518, 0.6305], ["Zr", 0.7894, 0.4736, 0.4009], ["Al", 0.6635, 0.899, 0.3298], ["O", 0.6931, 0.346, 0.4733], ["O", 0.2732, 0.3952, 0.8271], ["N", 0.2855, 0.6254, 0.7761], ["Zr", 0.6613, 0.1033, 0.7542], ["N", 0.0024, 0.2929, 0.7509], ["Al", 0.811, 0.7938, 0.082], ["N", 0.4937, 0.7649, 0.8773], ["O", 0.856, 0.3251, 0.2822], ["Al", 0.3536, 0.1958, 0.0309], ["O", 0.9218, 0.1419, 0.5256], ["O", 0.3111, 0.9488, 0.2933], ["N", 0.1213, 0.9149, 0.5196], ["Zr", 0.9633, 0.082, 0.1331], ["Al", 0.3985, 0.9826, 0.6579], ["O", 0.6606, 0.7142, 0.0775], ["Al", 0.9663, 0.4145, 0.6583], ["Al", 0.0997, 0.4687, 0.4626], ["N", 0.8179, 0.479, 0.6849], ["O", 0.449, 0.26, 0.9303], ["N", 0.6153, 0.4805, 0.9645], ["O", 0.4938, 0.8831, 0.5754], ["Zr", 0.5772, 0.1878, 0.4473], ["O", 0.0853, 0.584, 0.8946], ["O", 0.091, 0.7497, 0.6683], ["Al", 0.2304, 0.5115, 0.9184], ["Al", 0.1453, 0.8953, 0.6775], ["O", 0.2527, 0.4225, 0.4682], ["O", 0.1535, 0.1927, 0.4498], ["O", 0.5098, 0.2832, 0.578], ["O", 0.5516, 0.9965, 0.3141], ["Al", 0.8344, 0.0541, 0.4313], ["Al", 0.9707, 0.6028, 0.9971], ["O", 0.6538, 0.1244, 0.9376], ["N", 0.7232, 0.5462, 0.2558], ["O", 0.737, 0.1475, 0.3697], ["O", 0.2867, 0.2867, 0.6359], ["O", 0.0785, 0.4005, 0.3131], ["Zr", 0.0655, 0.7384, 0.4847], ["O", 0.6594, 0.563, 0.51], ["Al", 0.1235, 0.6264, 0.7448], ["O", 0.353, 0.5244, 0.2645], ["Zr", 0.5087, 0.7109, 0.5016], ["O", 0.8024, 0.3679, 0.903], ["O", 0.3532, 0.728, 0.3987], ["Zr", 0.9936, 0.2397, 0.3772], ["O", 0.6518, 0.7608, 0.6096], ["O", 0.4023, 0.5731, 0.5317], ["O", 0.8643, 0.7661, 0.7448], ["Zr", 0.1724, 0.9686, 0.9275], ["N", 0.0521, 0.9814, 0.7849], ["Al", 0.9052, 0.2573, 0.8766], ["O", 0.9436, 0.0671, 0.3158], ["N", 0.0982, 0.5113, 0.634], ["Al", 0.5391, 0.8035, 0.0321], ["N", 0.8922, 0.6694, 0.4674], ["Al", 0.324, 0.4688, 0.1294], ["O", 0.8288, 0.5981, 0.9459], ["O", 0.2487, 0.8063, 0.9533], ["N", 0.6505, 0.6108, 0.7667], ["N", 0.6845, 0.9252, 0.7546], ["O", 0.9588, 0.7307, 0.0848], ["O", 0.7788, 0.106, 0.1457], ["O", 0.5864, 0.7552, 0.3508], ["Al", 0.7043, 0.0252, 0.0369], ["Al", 0.8618, 0.7974, 0.3698], ["Al", 0.3058, 0.7219, 0.065], ["Al", 0.6682, 0.6899, 0.2345], ["O", 0.1813, 0.4351, 0.0601], ["Al", 0.4577, 0.9699, 0.1915], ["O", 0.6258, 0.2853, 0.7673], ["N", 0.8475, 0.1153, 0.7898], ["Zr", 0.4185, 0.2714, 0.7502], ["O", 0.9406, 0.4887, 0.0951], ["O", 0.3865, 0.2164, 0.3819], ["O", 0.0122, 0.8139, 0.3204], ["Zr", 0.6251, 0.4257, 0.629], ["Al", 0.4345, 0.2351, 0.2394], ["O", 0.5789, 0.9473, 0.0782], ["N", 0.775, 0.8158, 0.2389], ["Al", 0.7323, 0.2293, 0.2344], ["N", 0.0737, 0.9516, 0.0845], ["O", 0.2469, 0.1185, 0.9583]]}, "run_times": ["r²SCAN and HSE06 on the channel's crystal in our DFT code (4 atoms): 11 s on 16 vCPUs (Intel Xeon).", "melt, quench and vibrations of the glass with PET-MAD, 6 runs (119 atoms): 1,091 to 1,161 s each on 4 vCPUs (Intel Xeon).", "r²SCAN relaxation of the glass in our DFT code, 6 runs (119 atoms): 146 to 546 s each on 16 vCPUs (Intel Xeon).", "levels of the glass in our DFT code, once with HSE06 and twice with dielectric-dependent PBE0, 6 runs (119 atoms): 312 to 539 s each on 16 vCPUs (Intel Xeon).", "melt and quench of the insulator on the channel with PET-MAD, 10 runs (300 atoms): 769 to 1,227 s each on 16 vCPUs (AMD EPYC, Intel Xeon).", "r²SCAN relaxation of the stack in our DFT code, 10 runs (390 atoms): 394 to 904 s each on 16 vCPUs (Intel Xeon)."]}